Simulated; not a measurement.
{"property": "adsorption energy", "adsorbate": "H2", "adsorbate_name": "hydrogen", "adsorbate_formula": "H2", "surface": "bare Cu(100)", "series": ["Adsorption of light diatomic gases on bare Cu(100), changing the molecule"], "definition": "The energy of the slab with one adsorbate, less those of the relaxed clean slab and the free adsorbate, so that a negative one means binding. It has no zero-point, thermal or spin–orbit term.", "method": "Plane-wave PAW DFT, with a dipole correction and Gaussian smearing of 0.2 eV, extrapolated to none. r²SCAN+rVV10 relaxed the slabs at a cutoff of 570 eV with a shifted 2×2 mesh, and their energies are single points with a shifted 4×4 mesh. rev-vdW-DF2, vdW-DF2 and RPBE each relaxed the lowest structure and its references again, with no search of its own (so a looser form may be lower in it) and with the slab scaled to its own lattice, at 510 eV (570 for vdW-DF2). The free adsorbate is in a box, at Γ with 0.01 eV of smearing. The DFT code's cutoffs are the middle of a smooth edge, and its single points have its search for lower electronic states. The slab's runs have no spin.", "slab": "The slab was cut from the bulk crystal, with 4 atomic layers. The lowest 2 are held at the bulk's places. Its cell has 64 Cu, and one adsorbate on one side, which is 0.99 per nm².", "search": "The learned potential PET-MAD with D3 and another learned potential proposed poses from 208 starts and 24 further moves. DFT took a few steps in 8 trials, and went on to relax 4. The search was for the whole molecule, and didn't look for its reactions, whose products may lie much lower. Starts were put in contact, so a barrier may lie between the gas and a structure here.", "known_errors": "Against 16 measured energies of NH₃ and small organic molecules on Cu, Ag, Au and Pt, r²SCAN+rVV10 failed our check. It missed them by 0.22 eV on average (31% of their mean), always binding too strongly, and changes between like cases by 0.22 eV (42%). The other methods' errors in the energies were 11% in rev-vdW-DF2, 34% in vdW-DF2 and 55% in RPBE (4 cases). Against the RPA on its own structures, on Cu, Ru, Mo and TiN, r²SCAN+rVV10 bound molecules more strongly by 0.42 eV on average (44%, in 38 cases), and atoms and radicals by 0.45 eV (12%, in 17). rev-vdW-DF2 did so by 21% and 13%. In 70 random cases, two searches that were at least as thorough as this one differed by over 0.05 eV in five (by up to 1.2 eV, or about 50%), and in a sixth only one of them found a minimum with the molecule whole. So a lower structure is missed in a few per cent or more. In 25 cases, 1.3 to 2 times the area moved the energy by 0.02 eV on average (1%), and 0.19 at most. On ten metallic faces two more held layers moved CO's and O's energies by 0.06 eV on average (2%), and by 0.13 at most.", "adsorption_energy_eV": {"r²SCAN+rVV10": -0.08, "rev-vdW-DF2": -0.04, "vdW-DF2": -0.05, "RPBE": -0.01}, "agreement": "The 4 functionals agree on the sign. They span 0.07 eV, or 88% of r²SCAN+rVV10's value.", "in_r²SCAN+rVV10": {"geometry": {"about": "A bond here is a distance within 0.4 Å of the sum of two covalent radii, or 0.3 Å with H.", "binding": "2 of its H are each bonded to 1 Cu of the surface.", "bonds_to_the_surface": {"adsorbate H to surface Cu": {"ang": [1.85, 1.85], "bond_index_ICOBI": [0.06, 0.06]}}, "height_of_its_lowest_H_over_the_outermost_Cu_ang": 1.92, "its_most_changed_bonds_free_and_adsorbed_ang": {"H–H": [[0.741, 0.782]]}, "largest_move_in_the_slab_but_for_H_ang": {"Cu": 0.11}, "shortest_distance_to_its_periodic_images_ang": 9.29}, "parts_of_the_energy_eV": {"straining_the_slab": 0.03, "straining_the_adsorbate": 0.03, "joining_the_two_in_those_shapes": -0.14}, "rVV10's_term_within_the_whole_eV": -0.06, "bader_charges_e": {"net_on_the_adsorbate's_atoms": -0.01, "at_its_closest_bonds_before_and_after": {"adsorbate H": [0.0, -0.01], "surface Cu": [-0.02, 0.1]}}, "dipole_of_the_free_adsorbate_debye": 0.0, "work_function_clean_and_covered_eV": [4.66, 4.43], "d_band_centre_of_the_clean_site_from_the_fermi_level_eV": {"Cu": -2.5}, "vibrations": {"about": "Harmonic and unscaled. The slab is fixed. Modes against the surface are rough, and those under 100 cm⁻¹ aren't listed.", "free_per_cm": [4434], "adsorbed_per_cm": [3753, 885, 397, 235, 227, 147], "change_of_zero_point_energy_on_adsorption_eV": 0.08}, "other_relaxed_structures": [{"binding": "No atom of it is within bonding distance of the surface, and it has no ordinary hydrogen bond.", "energy_from_the_same_zero_eV": -0.05}], "structure": {"about": "In Å, from the slab's nearest atom, with z along the outward normal.", "cell_ang": [[10.07, 0.0, 0.0], [0.0, 10.07, 0.0], [0.0, 0.0, 22.0]], "adsorbate": ["H 0.39 0.00 1.81", "H -0.39 0.01 1.81"], "nearest_atoms_of_the_slab": ["Cu 0.00 0.00 0.00", "Cu -2.54 0.00 -0.12", "Cu 2.54 0.00 -0.12", "Cu 0.00 2.55 -0.12", "Cu 0.00 -2.55 -0.12", "Cu -2.52 2.52 -0.12", "Cu 2.52 -2.52 -0.12", "Cu 2.52 2.52 -0.12", "Cu -2.52 -2.52 -0.12", "Cu -1.25 1.25 -1.83"]}}, "as_the_other_functionals_relaxed_it": {"rev-vdW-DF2": {"lattice_longer_by_percent": 1.3, "binding": "No atom of it is within bonding distance of the surface, and it has no ordinary hydrogen bond.", "distance_from_its_H_to_Cu_ang": 3.31}, "vdW-DF2": {"lattice_longer_by_percent": 5.4, "binding": "No atom of it is within bonding distance of the surface, and it has no ordinary hydrogen bond.", "distance_from_its_H_to_Cu_ang": 3.13}, "RPBE": {"lattice_longer_by_percent": 3.2, "binding": "No atom of it is within bonding distance of the surface, and it has no ordinary hydrogen bond.", "distance_from_its_H_to_Cu_ang": 4.19}}, "orbital_levels_from_the_vacuum_eV": {"about": "An empty level within 1.2 eV of the vacuum is left out.", "r²SCAN+rVV10": {"free_adsorbate": {"highest_filled": -10.78}}}, "runs_below": "They are those on the slab with its adsorbate, and any that ran out of memory. The references' had like inputs, and are left out with their warnings. The first steps were stopped after six on purpose, which the DFT code can call a failure.", "run_times": ["relaxations with a learned potential, and not DFT (66 atoms): 5 s on one shared H100.", "search for poses with the learned potential PET-MAD-S 1.6.0 and D3 (66 atoms): 334 s on 16 vCPUs (AMD EPYC).", "r²SCAN+rVV10 first steps from several poses in the DFT code, 2 runs (66 atoms): 588 to 668 s each on 8 vCPUs (AMD EPYC).", "r²SCAN+rVV10 relaxation, 2 runs (66 atoms): 58 to 115 s each on 8 vCPUs (AMD EPYC).", "r²SCAN+rVV10 forces at displaced structures, for vibrations, in the DFT code, 2 runs (66 atoms): 678 to 1,167 s each on 8 vCPUs (AMD EPYC, Intel Xeon).", "r²SCAN+rVV10 single point, 5 runs (66 atoms): 189 to 664 s each on 16 vCPUs (AMD EPYC, Intel Xeon).", "rev-vdW-DF2 relaxation (66 atoms): 783 s on 8 vCPUs (Intel Xeon).", "rev-vdW-DF2 single point (66 atoms): 130 s on 16 vCPUs (Intel Xeon).", "vdW-DF2 relaxation (66 atoms): 449 s on 8 vCPUs (AMD EPYC).", "vdW-DF2 single point (66 atoms): 66 s on 16 vCPUs (AMD EPYC).", "RPBE relaxation (66 atoms): 693 s on 8 vCPUs (Intel Xeon).", "RPBE single point (66 atoms): 89 s on 16 vCPUs (Intel Xeon)."]}